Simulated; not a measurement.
{"formula": "Y5Rh2Zn", "space_group": "I4/mcm", "property": "magnetic moments under pressure", "method": {"name": "r²SCAN, from cells of slightly less and more volume with the shape and atoms relaxed, at 0 K", "program": "dft", "known_error": "In our tests of r²SCAN on three strongly magnetic metals, the net moment's fall with pressure was within 12% of the measured one in two of them, but three times too small in YFe₂, and in 29 crystals whose d ln m/d ln V was 1 or more, another meta-GGA found no magnetic order in half, and typically differed by a factor of two in the rest."}, "caution": "The crystal's structure or ground state is in some doubt; see the notes after the results.", "structure": {"cell": {"a": 7.669, "c": 13.351}, "sites": [["Y", "4c", 0, 0, 0], ["Y", "16l", 0.1615, 0.6615, 0.139], ["Rh", "8h", 0.3614, 0.8614, 0], ["Zn", "4a", 0, 0, 0.25]], "relaxed_in": "r²SCAN", "starting_structure": "a calculated one from the Alexandria database"}, "values": {"log_moment_slope_with_log_volume": -2.89, "hydrostatic_bulk_modulus_GPa": 61.9}, "ground_state": {"method": "r²SCAN", "program": "dft", "energy_above_hull_meV_per_atom": 24, "magnetic_order": "ferromagnetic", "kind_of_order_is_decided_in_this_method": false}, "notes_on_the_results": {"notes": ["With 2% less and more volume (steps of 0.02 in ln V), and the shape and atoms relaxed, in the same magnetic order, the pressure changes by +1.29 and −1.19 GPa, which is a bulk modulus of 61.9 GPa. Each 1% of volume changes a by 0.23% and c by 0.55%.", "The integral of the spin density's size, which is 0.06 μB per atom, changes by +5.49% when squeezed and by −6.06% when stretched, so d ln m/d ln V is −2.89. The net moment changes by +0.011 and −0.012 μB per formula unit.", "The remaining notes are on the crystal's structure and ground state.", "The magnetic order is undecided, since a rougher run with opposed spins, which are slight within the atomic spheres, ended near or below parallel spins and wasn't followed up. DFT often gives a metal weak moments that the real one lacks, so this one's may not be real."]}, "run_times": {"this_property": ["r²SCAN relaxation in a fixed cell, 7 runs (16 atoms, 245 k-points, spin-polarised): from 68 s (2 steps) to 2.0 min (3 steps) on 16 vCPUs (Intel Xeon), summing to 10 min."]}}